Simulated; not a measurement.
{"formula": "Sc9Sn3C2", "space_group": "P-3m1", "property": "orbital make-up of the electronic states", "method": {"name": "r²SCAN, with Löwdin's projections of the states", "program": "our DFT code", "known_error": "In our tests on 61 crystals, our DFT code and VASP agreed within 0.05 eV on a centre and 1 point on a share nine times in ten, but another choice of orbitals often changes a share by 10 to 60% of itself, and typically moves a centre by 0.1 eV, or by 0.3 for an early metal's d and 0.7 for a metal's p."}, "notes": ["Our DFT code projects the states on free atoms' orbitals, made orthogonal by Löwdin's method, and our own script averages over energy, so counts and shares are approximate.", "A shell's centre is the mean energy of the middle 80% of its filled states, over all its element's atoms, and its marks are the means around their 10% and 90% points. Its count includes its share of the bonds, so a formally empty shell has one too.", "Energies are from the Fermi level, and states are counted down to −17 eV. A shell may have gaps between its marks, so its centre is a mean and needn't be a level. Weight in a distant band can pull a mark far out, and the centre too.", "Densities of states are of both spins, and are converged to about 5%, except beside narrow peaks and in dips. Those at the Fermi level are averaged over about 0.1 eV, so beside a steep edge they take in its tail.", "The rest of the states lies in shells that aren't named, such as most elements' outer s, or in no orbital, as between the atoms. Most metals' empty p shells aren't projected on, so their neighbours' counts and shares take in part of that weight.", "The d shell of Sc is wide enough to take in part of the neighbours' states, so its weight in the filled states and at the Fermi level can be too high.", "These states are calculated without spin–orbit coupling, which would split Sn 5p."], "caution": "The crystal's structure or ground state is in some doubt; see the notes after the results.", "values": {"filled_shells": {"Sc 3d": {"electrons_per_atom": 1.8, "centre_eV": -2.04, "lower_mark_eV": -5.8, "upper_mark_eV": -0.2}, "Sn 5s": {"electrons_per_atom": 1.4, "centre_eV": -8.07, "lower_mark_eV": -8.5, "upper_mark_eV": -6.5}, "Sn 5p": {"electrons_per_atom": 3.4, "centre_eV": -2.73, "lower_mark_eV": -4.3, "upper_mark_eV": -1.7}, "C 2p": {"electrons_per_atom": 3.5, "centre_eV": -3.03, "lower_mark_eV": -4.3, "upper_mark_eV": -2.0}}, "states_at_the_fermi_level_per_eV_per_atom": 0.69, "mean_states_per_eV_per_atom_in_ranges_from_the_fermi_level": {"−1.5 to 0 eV": 0.35, "−0.3 to 0 eV": 0.64, "0 to 0.3 eV": 0.71, "0 to 1.5 eV": 0.99}, "shares_at_the_fermi_level_percent": {"Sc 3d": 88, "Sn 5p": 3, "C 2p": 2, "the rest": 8}, "states_at_the_fermi_level_per_eV_per_atom_of_its_element": {"Sc 3d": 0.94, "Sn 5s": 0.004, "Sn 5p": 0.088, "C 2p": 0.08}}, "structure": {"cell": {"a": 6.399, "c": 7.847}, "sites": [["Sc", "3e", 0.5, 0, 0], ["Sc", "6i", 0.1683, 0.8317, 0.3311], ["Sn", "1a", 0, 0, 0], ["Sn", "2d", "1/3", "2/3", 0.6646], ["C", "2d", "1/3", "2/3", 0.1663]], "relaxed_in": "r²SCAN", "starting_structure": "a calculated one from the Alexandria database"}, "ground_state": {"method": "r²SCAN", "program": "our DFT code", "energy_above_hull_meV_per_atom": 25, "magnetic_order": "ferromagnetic"}, "notes_on_the_results": {"notes": ["Within 1.5 eV of the Fermi level the density of states, per eV and atom and averaged over about 0.1 eV, is highest (1.54) at +1.15 eV. Within 1.5 eV of the Fermi level it is lowest (0.14) at −0.75 eV.", "The remaining notes are on the crystal's structure and ground state.", "DFT often gives a metal weak moments that the real one lacks, so this one's may not be real."]}, "run_times": {"this_property": ["Our DFT code, r²SCAN single point with density of states (14 atoms, 245 k-points, 1,296-point k-mesh for the density of states, spin-polarised): 56 s on 16 vCPUs (AMD EPYC)."]}}